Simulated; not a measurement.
{"formula": "LaPdCu2", "space_group": "Cmcm", "property": "plasma frequency and Fermi velocity", "method": {"name": "r²SCAN", "program": "The DFT code and BoltzTraP2 26.3.1", "known_error": "In our tests on 28 metals, its plasma frequencies missed the measured ones by 13% in the median and were mostly too high, most of all in the magnets Fe and FeSn, at 1.7 and 2.6 times the measured."}, "notes": ["BoltzTraP2 interpolated the bands from 642 irreducible k-points. The sums over the Fermi surface are at 300 K, without spin–orbit coupling. The plasma frequency is Drude's, unscreened. All electrons are taken to have one mean free path λ, which isn't calculated. Correlations that make electrons heavier are left out."], "structure": {"cell": {"a": 4.401, "b": 9.954, "c": 6.737}, "sites": [["La", "4c", 0, 0.0897, 0.25], ["Pd", "4c", 0, 0.7968, 0.25], ["Cu", "8f", 0, 0.38, 0.0662]], "relaxed_in": "r²SCAN", "starting_structure": "a calculated one from the Alexandria database"}, "values": {"plasma_frequency_eV": 3.87, "rms_fermi_velocity_1e5_m_per_s": 5.17, "resistivity_times_mean_free_path_1e-16_ohm_m2": 18.0, "lowest_plasma_frequency_eV": 2.78, "highest_plasma_frequency_eV": 4.41, "resistivity_times_mean_free_path_along_best_axis_1e-16_ohm_m2": 14.8, "resistivity_times_mean_free_path_along_worst_axis_1e-16_ohm_m2": 30.8}, "ground_state": {"method": "r²SCAN", "program": "dft", "energy_above_hull_meV_per_atom": 58, "magnetic_order": "none"}, "notes_on_the_results": {"notes": ["The plasma frequency is 4.41 eV along a, 4.21 along c and 2.78 along b, with a root mean square of 3.87. On their own k-mesh, these sums have 0.39 states per eV and atom at the Fermi level.", "The resistivity times λ is 14.8 × 10⁻¹⁶ Ω m² along a, 14.9 along c and 30.8 along b, with a harmonic mean of 18.0."]}, "run_times": {"this_property": ["r²SCAN single point with band energies (8 atoms, 288 k-points, bands at 102 k-points): 21 s on 4 vCPUs (AMD EPYC).", "r²SCAN single point with band energies, 4 runs (8 atoms, 288 k-points): from 12 s (bands at 240 k-points) to 18 s (bands at 642 k-points) on 16 vCPUs (AMD EPYC), summing to 61 s.", "BoltzTraP2, band interpolation and Boltzmann transport, 3 runs (8 atoms): from 4 s (5 bands, 102 irreducible k-points) to 8 s (6 bands, 642 irreducible k-points) on 4 vCPUs (AMD EPYC), summing to 17 s.", "Together these used 19 vCPU-minutes."]}}